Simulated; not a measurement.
{"series": "CO* → C* + O* on Ru(0001)", "what_changes": "the layer that covers the face", "about": "These values are gathered from the members' own records, and the series may have further members that aren't given here. A pair of members is compared in the methods that have both. The methods disagree on it if two put it in opposite orders, each by more than any stated margin, and it's otherwise too close to tell if one is within that margin. Signs are counted likewise. A percentage is null where the mean size is within the margin. Agreement between methods doesn't show that they're right.", "quantities": [{"quantity": "the top above the free molecule, in eV", "methods_and_checks": ["Plane-wave PAW DFT. rev-vdW-DF2 made the structures and vibrations, from starts that learned potentials proposed, and r²SCAN+rVV10, optB88-vdW and RPBE are single points on those structures. optB88-vdW is close kin to rev-vdW-DF2, so their agreement shows little. RPBE has no dispersion, so it binds large fragments too weakly, to the slab and to each other. A star marks what is adsorbed. Energies are electronic, with no zero-point energy unless they say so. PET-MAD ran with D3 dispersion. A covered cell keeps its whole layer, and no barrier to getting through that is counted. Against 15 barriers of small molecules on Ru, Rh, Ir and NiAl, derived from measurements (three are those of functionals that match molecular beams, one of them RPBE), the mean absolute error was 0.41 eV (46% of the mean size) in rev-vdW-DF2, 0.50 (55%) in r²SCAN+rVV10, 0.35 (39%) in optB88-vdW and 0.16 (18%) in RPBE. On average rev-vdW-DF2 put the 7 from the gas 0.56 eV (77%) too low, the 5 splittings on the surface 0.29 eV (31%) too low and the 3 recombinations 0.28 eV (22%) too high. In rev-vdW-DF2, 29 differences between them of over 0.2 eV (0.87 on average) were 58% off, and 86% had the right sign. So rev-vdW-DF2 missed our pass mark (0.2 eV and 25%, with differences under 50% off and 85% right in sign). RPBE met it. Trends between faces are barely tested. No measured case had a halogen, a precursor or a large ligand, or was on Mo or a silicide. That check is of clean faces. Among spectators only two values were checked, water's binding among O on Ru and CO's barrier to burning among O on Rh (with 0.44 of a layer, against the measured 0.5), and the mean absolute error was 0.18 eV (20% of the mean size) in rev-vdW-DF2, 0.33 (37%) in r²SCAN+rVV10, 0.18 (21%) in optB88-vdW and 0.27 (30%) in RPBE. These are too few for a pass."], "members": [{"member": "none", "rev-vdW-DF2": 0.0, "r²SCAN+rVV10": -0.15, "optB88-vdW": 0.14, "RPBE": 0.77}, {"member": "CO*, 6 in the cell, or 5.9 a nm²", "note": "Its own record lists doubts.", "rev-vdW-DF2": 0.12, "r²SCAN+rVV10": 0.0, "optB88-vdW": 0.26, "RPBE": 1.04}, {"member": "CO*, 10 in the cell, or 9.8 a nm²", "rev-vdW-DF2": 0.73, "r²SCAN+rVV10": 0.66, "optB88-vdW": 0.88, "RPBE": 1.81}, {"member": "F*, 12 in the cell, or 11.8 a nm²", "note": "Its own record lists doubts.", "rev-vdW-DF2": 2.2, "r²SCAN+rVV10": 2.3, "optB88-vdW": 2.36, "RPBE": 3.19}, {"member": "O*, 12 in the cell, or 11.8 a nm²", "rev-vdW-DF2": 2.25, "r²SCAN+rVV10": 2.23, "optB88-vdW": 2.4, "RPBE": 3.06}], "agreement": {"margin": 0.05, "all methods but RPBE": {"on_each_member's_sign": {"agree": 3, "disagree": 1, "too_close_to_tell": 1}, "on_each_pair's_order": {"agree": 9, "disagree": 0, "too_close_to_tell": 1}}, "all methods": {"on_each_member's_sign": {"agree": 3, "disagree": 1, "too_close_to_tell": 1}, "on_each_pair's_order": {"agree": 9, "disagree": 0, "too_close_to_tell": 1}}, "r²SCAN+rVV10 against rev-vdW-DF2": {"on_each_member's_sign": {"agree": 3, "disagree": 0, "too_close_to_tell": 2}, "on_each_pair's_order": {"agree": 9, "disagree": 0, "too_close_to_tell": 1}, "mean_difference": -0.052, "mean_absolute_difference_as_percent_of_the_mean_size": 8.7, "mean_absolute_difference_in_changes_between_members_as_percent_of_their_mean_size": 9.1}, "optB88-vdW against rev-vdW-DF2": {"on_each_member's_sign": {"agree": 4, "disagree": 0, "too_close_to_tell": 1}, "on_each_pair's_order": {"agree": 9, "disagree": 0, "too_close_to_tell": 1}, "mean_difference": 0.148, "mean_absolute_difference_as_percent_of_the_mean_size": 14.0, "mean_absolute_difference_in_changes_between_members_as_percent_of_their_mean_size": 0.8}, "RPBE against rev-vdW-DF2": {"on_each_member's_sign": {"agree": 4, "disagree": 0, "too_close_to_tell": 1}, "on_each_pair's_order": {"agree": 9, "disagree": 0, "too_close_to_tell": 1}, "mean_difference": 0.914, "mean_absolute_difference_as_percent_of_the_mean_size": 86.2, "mean_absolute_difference_in_changes_between_members_as_percent_of_their_mean_size": 12.2}}}]}